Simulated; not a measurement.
{"formula": "C6H5BKN3", "space_group": "P-1", "property": "spin–orbit splittings at the band edges", "method": {"name": "r²SCAN with spin–orbit coupling", "program": "dft", "known_error": "In our tests on 11 semiconductors with no atom heavier than tellurium, r²SCAN's split-off energies were typically 5% under the measured ones (in Carrier and Wei, arXiv:cond-mat/0403409), while its gaps are usually too narrow, and its spin splittings have had only one test against measurement (Sakano et al., arXiv:1205.3005)."}, "notes": ["The bands, and so the gap, were made self-consistent with spin–orbit coupling, with no atom moved.", "The crystal has an inversion, which with time reversal keeps every level twofold, so no band's spins are split.", "Coordinates of k are in the reciprocal axes of the conventional cell.", "The remaining notes are on the crystal's structure and ground state.", "The gap in r²SCAN+rVV10 is typically 20 to 30% too narrow, by our tests."], "structure": {"cell": {"a": 9.332, "b": 9.961, "c": 9.918, "alpha": 79.97, "beta": 68.27, "gamma": 82.68}, "sites": [["K", "2i", 0.0461, 0.1446, 0.3131], ["K", "2i", 0.3568, 0.5898, 0.622], ["B", "2i", 0.1325, 0.6433, 0.2489], ["B", "2i", 0.3646, 0.0579, 0.7524], ["C", "2i", 0.0283, 0.5169, 0.3089], ["C", "2i", 0.0468, 0.7699, 0.3309], ["C", "2i", 0.1731, 0.6794, 0.0706], ["C", "2i", 0.2335, 0.4634, 0.9541], ["C", "2i", 0.2523, 0.069, 0.9155], ["C", "2i", 0.277, 0.5689, 0.9928], ["C", "2i", 0.2846, 0.6023, 0.2869], ["C", "2i", 0.3052, 0.9468, 0.6931], ["C", "2i", 0.3568, 0.2025, 0.6583], ["C", "2i", 0.3766, 0.2361, 0.2412], ["C", "2i", 0.4372, 0.1239, 0.1782], ["C", "2i", 0.4555, 0.9858, 0.2585], ["N", "2i", -0.0088, 0.8647, 0.389], ["N", "2i", 0.0441, 0.5775, 0.6572], ["N", "2i", 0.1731, 0.0786, 0.0351], ["N", "2i", 0.2669, 0.8611, 0.6516], ["N", "2i", 0.358, 0.31, 0.5915], ["N", "2i", 0.3962, 0.5709, 0.3128], ["H", "2i", 0.064, 0.6947, 0.0509], ["H", "2i", 0.1131, 0.4519, 0.9734], ["H", "2i", 0.228, 0.7766, 0.0331], ["H", "2i", 0.3173, 0.3845, 0.9029], ["H", "2i", 0.3337, 0.2333, 0.3595], ["H", "2i", 0.3672, 0.3341, 0.1766], ["H", "2i", 0.3995, 0.5733, 0.9717], ["H", "2i", 0.3838, 0.9815, 0.3747], ["H", "2i", 0.4193, 0.9076, 0.2148], ["H", "2i", 0.4797, 0.1324, 0.0591]], "relaxed_in": "r²SCAN+rVV10", "starting_structure": "a measured one from the Crystallography Open Database"}, "values": {"r²SCAN_gap_without_the_coupling_eV": 4.87, "r²SCAN_gap_with_the_coupling_eV": 4.87, "valence_top_at": "zone-boundary point k = (0, 0, 0.5)", "conduction_bottom_at": "zone-boundary point k = (0.5, 0.5, 0)", "valence_spin_splitting_meV": 0, "valence_spin_splitting_coefficient_α_eV_Å": 0, "conduction_spin_splitting_meV": 0, "conduction_spin_splitting_coefficient_α_eV_Å": 0}, "ground_state": {"method": "r²SCAN+rVV10", "program": "dft", "energy_above_hull_meV_per_atom": 319, "magnetic_order": "none"}, "notes_on_the_results": {"notes": ["Without the coupling, neither edge is a threefold level that lies clear of the other bands, so no split-off energy is given."]}, "run_times": {"this_property": ["r²SCAN single point, 2 runs (64 atoms): 10 s (12 k-points) and 28 s (48 k-points) on 16 vCPUs (AMD EPYC).", "r²SCAN single point with band energies, 3 runs (64 atoms, 12 k-points): from 19 s (bands at 30 k-points) to 37 s (bands at 69 k-points) on 16 vCPUs (AMD EPYC), summing to 82 s.", "r²SCAN+SOC single point with band energies (64 atoms, 12 k-points, with a search for the band edges over many further k-points): 57 s on 16 vCPUs (AMD EPYC).", "Together these used 47 vCPU-minutes."]}}